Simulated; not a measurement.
{"formula": "La3In2Ge", "space_group": "P-3m1", "property": "optical response and colour of a metal", "method": {"name": "r²SCAN", "program": "dft", "known_error": "In our tests on 21 metals, its reflectance near 633 nm missed the measured one by 4 percentage points in the median, but by 19 to 28 in copper, TiN and AuAl₂, and in an earlier test by 38 in VN."}, "notes": ["The spectrum is that of independent particles, without local fields or spin–orbit coupling. The free electrons' damping isn't calculated, but taken as 0.1 eV. The transitions between bands are smeared by 0.1 eV, and their lifetimes, which would smooth peaks and dips, are left out.", "A reflectance is a flat surface's at normal incidence, and the colour is that of its mirror reflection in daylight. They and ε are means over polarisations. The film is free-standing and has that mean ε, and the sunlight is AM1.5G. The sphere is far smaller than the wavelength, and a value for a range is a mean over photon energy.", "r²SCAN misplaces the f levels of La, so the transitions from or to them are unreliable.", "The lowest plasmon is taken as the first energy at which ε₁ rises through zero with an ε₂ under 2, or under 5 if that zero is sharp. The strongest peak of energy loss can lie far higher. Over 8 eV ε₁ often grazes zero, so the plasmon can be many eV wide, and another zero could have counted. Its energy hasn't been tested against measurement."], "structure": {"cell": {"a": 5.453, "c": 6.806}, "sites": [["La", "1a", 0, 0, 0], ["La", "2d", "1/3", "2/3", 0.3776], ["In", "2d", "1/3", "2/3", 0.871], ["Ge", "1b", 0, 0, 0.5]], "relaxed_in": "r²SCAN", "starting_structure": "a calculated one from the Alexandria database"}, "values": {"unscreened_plasma_energy_of_free_electrons_eV": 2.97, "least_unscreened_plasma_energy_over_polarisations_eV": 2.88, "polarisation_of_plasmon_and_onset": "none, as they are those of the mean ε", "lowest_plasmon_eV": 12.0, "interband_onset_eV": null, "reflectance_percent": {"450 nm": 57, "550 nm": 59, "633 nm": 61, "650 nm": 62}, "permittivity_at_633_nm": {"ε1": -5.8, "ε2": 23}, "interband_ε2": {"0.5 eV": 43, "0.75 eV": 45, "1 eV": 39, "1.25 eV": 34, "1.5 eV": 38, "2 eV": 22, "3 eV": 12, "5 eV": 6.9}, "plasmonic_quality_−ε1/ε2_at_633_nm": 0.25, "colour_CIELAB": {"L*": 81, "a*": 1, "b*": 2, "C*": 3}, "sunlight_absorbed_by_an_opaque_piece_percent": 40, "daylight_through_a_10_nm_film_percent": 23, "width_of_hyperbolic_range_eV": 0.0, "absorption_of_a_small_sphere_in_water_um2_per_um3": {"400 to 700 nm": 17, "700 to 1350 nm": 3.9}, "mean_interband_ε2_from_800_to_2500_nm": 40}, "ground_state": {"method": "r²SCAN", "program": "dft", "energy_above_hull_meV_per_atom": 107, "magnetic_order": "none"}, "notes_on_the_results": {"notes": ["The free electrons' plasma energy is 2.97 eV (2.9 across c and 3.2 along c). The mean ε₁ first rises through zero at 0.36 eV, but with an ε₂ of 48 that is too damped to count as a plasmon. The lowest zero that is sharp, or has little loss, is the plasmon at 12.00 eV.", "Up to 8 eV, the mean ε₂ of the transitions between bands has a local peak of 51 at 0.6 eV. It is already over 1 at 0.3 eV, the lowest energy that is looked at, so no onset is given. A clear window, in which it stays under 1 just above the plasmon, is looked for only where the plasmon lies under 5 eV.", "At 633 nm, depending on the polarisation, it reflects 60% across c and 62% along c, a contrast of 2 points.", "The absorption of a small sphere of it in water has no strong, clear peak between 0.5 and 5 eV, but rises to 71 μm² per μm³ by 5 eV. The sphere's plasmon needs ε₁ near −3.5 and a small ε₂.", "From 0.33 eV to 0.54 eV, ε₁ is negative for one polarisation and positive for another, and that is the widest of several such stretches. But to count as hyperbolic it has to be larger in size than ε₂ in both, and no such range is 0.05 eV wide. Within that stretch it comes nearest at 0.38 eV, where ε is 20 + 43i across c and −26 + 55i along c."]}, "run_times": {"this_property": ["r²SCAN single point with independent-particle optics (6 atoms, 448 k-points, 122 bands, k·p interpolation between the k-points): 82 s on 4 vCPUs (AMD EPYC)."]}}